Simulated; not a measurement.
{"formula": "Zr2PdH2", "space_group": "I4/mmm", "property": "surface energy and work function", "of": {"face": "(0 0 1)", "terminations": ["Zr, with 2 H at 1.34 Å beneath it as cut", "Pd, with Zr at 1.78 Å beneath it as cut"]}, "method": {"name": "r²SCAN on a slab", "program": "dft", "known_error": "In our r²SCAN tests, work functions were 0.2 eV too low on average and up to 0.7 (37 faces of 16 crystals), and five elements' mean surface energies within 21% of measurement; compounds' are untested."}, "notes": ["The surface stress is rough: in our test on one face of a metal, it went from 0.8 to 1.9 N/m with the mesh and the thickness.", "The cut breaks 38.7 Zr–Pd (2.89 Å) and 9.7 Zr–Zr (3.56 Å) bonds per nm², for the two new faces together.", "The slab's two sides differ, so its energy and stress are their means, and any pair of numbers is in the order of the terminations.", "The slab is bare and stoichiometric. A learned potential (PET-OMat) chose its cut and starting positions, from which r²SCAN relaxed it, with its middle held. A reconstruction may have been missed, and no other thickness was tried."], "values": {"mean_surface_energy_J_per_m2": 1.92, "work_function_eV": [4.42, 4.31], "mean_tensile_surface_stress_averaged_over_directions_N_per_m": 1.7, "outer_atoms_move_out_from_slab_middle_A": [{"Zr": -0.05}, {"Pd": -0.22}]}, "structure": {"cell": {"a": 3.216, "c": 12.487}, "sites": [["Zr", "4e", 0, 0, 0.3574], ["Pd", "2a", 0, 0, 0], ["H", "4d", 0, 0.5, 0.25]], "relaxed_in": "r²SCAN", "starting_structure": "a calculated one from the Materials Project", "slab": {"atoms": 15, "thickness_A": 18.7, "surface_cell": {"a": 3.22, "b": 3.22, "gamma": 90.0}}}, "ground_state": {"method": "r²SCAN", "program": "dft", "energy_above_hull_meV_per_atom": 61, "magnetic_order": "none"}, "run_times": {"this_property": ["The learned potential PET-OMat, first guess at the structure, which DFT may not use (5 atoms): 9 s on 4 vCPUs (AMD EPYC).", "The learned potential PET-OMat, screening and relaxations of candidate slabs, 3 runs (at most 112 atoms): from 39 s (1 face) to 4.4 min (12 faces) on 16 vCPUs (AMD EPYC), summing to 5.9 min.", "r²SCAN relaxation in a fixed cell, 4 runs (cell with vacuum): from 17 s (15 atoms, 144 k-points, 4 steps) to 63 s (25 atoms, 72 k-points, 6 steps) on 16 vCPUs (AMD EPYC), summing to 3.2 min.", "r²SCAN single point, 4 runs: from 14 s (10 atoms, 1,785 k-points) to 61 s (50 atoms, 85 k-points, cell with vacuum) on 16 vCPUs (AMD EPYC), summing to 3.0 min.", "r²SCAN single point, 4 runs: from 29 s (5 atoms, 3,179 k-points) to 53 s (5 atoms, 3,213 k-points) on 4 vCPUs (AMD EPYC), summing to 2.7 min.", "Together these used 3.4 vCPU-hours.", "These runs were for 4 cuts of its faces together."]}}